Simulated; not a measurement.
{"formula": "CsDyZnTe3", "space_group": "Cmcm", "property": "relaxed structure and ground state", "method": {"name": "r²SCAN", "program": "our DFT code", "spin_orbit_shift_from": {"band gap": "r²SCAN+SOC in VASP"}, "in_general": "The crystal is relaxed with density functional theory in our DFT code, a plane-wave PAW code, using r²SCAN, a meta-GGA functional, with spin. DFT starts from a learned potential's guess (PET-MAD or PET-OMat) where that lies near the starting structure, and from the starting structure too where the guess goes far. A few collinear magnetic orders are tried wherever a moment survives, and the relaxation keeps the starting symmetry unless such an order lowers it. All this is at 0 K, for perfectly ordered crystals, without zero-point energy, spin–orbit coupling, a Hubbard U or long-range dispersion forces.", "caveats": ["The edges weren't searched for, so the gap with spin–orbit coupling may be narrower.", "Holding 4f in the core leaves false steps in formation energy. Beyond La's own error against measurement, our sesquioxides in plain r²SCAN are bound too weakly by 0.4 eV for each Pr, 0.25 for Nd and 0.1 for Sm, and too strongly by up to 0.1 for Tb to Er and 0.2 for Tm.", "The steps are smaller in alloys. The energy above competing phases mostly cancels these steps. A frozen 4f shell overstates the lanthanides' contraction. In our r²SCAN tests against measured cells, insulators' volumes were typically 2% too large with Pr or Nd and 1 to 2% too small with Dy to Tm, against 0.5% too large with Y, La or Lu.", "Our PAW files hold the 4f electrons of Dy in the core, as those of a trivalent ion, so its 4f moments and levels are left out unless a method treats that shell by name."]}, "notes": ["Dy is calculated as trivalent, with its 4f electrons held in the core, so their moment and levels are left out. Its PAW file is pslibrary's, regenerated by Quantum ESPRESSO 7.5's atomic code with an added f projector that was set by agreement with VASP.", "Holding 4f in the core leaves false steps in formation energy. Beyond La's own error against measurement, our sesquioxides in plain r²SCAN are bound too weakly by 0.4 eV for each Pr, 0.25 for Nd and 0.1 for Sm, and too strongly by up to 0.1 for Tb to Er and 0.2 for Tm. Gd's and Lu's, with 4f in the valence, are 0.15 and 0.2 too weak on that scale. The steps are smaller in alloys. The energy above competing phases mostly cancels these steps. A frozen 4f shell overstates the lanthanides' contraction. In our r²SCAN tests against measured cells, insulators' volumes were typically 2% too large with Pr or Nd and 1 to 2% too small with Dy to Tm, against 0.5% too large with Y, La or Lu."], "structure": {"cell": {"a": 4.411, "b": 17.108, "c": 11.692}, "sites": [["Cs", "4c", 0, 0.2547, 0.25], ["Dy", "4a", 0, 0, 0], ["Zn", "4c", 0, 0.5379, 0.25], ["Te", "4c", 0, 0.942, 0.25], ["Te", "8f", 0, 0.3804, 0.5588]], "relaxed_in": "r²SCAN", "starting_structure": "a measured one from the Crystallography Open Database", "before_relaxation": {"space_group": "Cmcm", "cell": {"a": 4.384, "b": 16.709, "c": 11.619}, "sites": [["Cs", "4c", 0, 0.2558, 0.25], ["Dy", "4a", 0, 0, 0], ["Zn", "4c", 0, 0.5395, 0.25], ["Te", "4c", 0, 0.9411, 0.25], ["Te", "8f", 0, 0.3773, 0.5566]]}}, "values": {"volume_Å3_per_atom": 36.77, "density_g_per_cm3": 5.6, "band_gap_eV": 1.77, "least_direct_gap_eV": 1.77, "band_gap_with_spin_orbit_eV": 1.53, "magnetic_order_without_4f_moments": "none"}, "measured": ["Measured at 153 K: a = 4.384 Å, b = 16.709 Å and c = 11.619 Å (Yao et al., Inorganic Chemistry, 2004; COD 4312033). The relaxed volume is 3.7% larger. In the measured cell, the relaxed fractional coordinates put every atom within 0.06 Å of its measured place."], "notes_on_the_results": {"notes": ["Relaxed CsDyZnTe₃: space group Cmcm, 12 atoms in the primitive cell, 36.77 Å³ per atom, 5.60 g/cm³", "Neighbours: Cs has 8 Te (2 at 3.89, 4 at 3.90 and 2 at 4.20 Å). Dy has 6 Te at 3.09 Å [DyTe₆ octahedron]. Zn has 4 Te (2 at 2.64 and 2 at 2.75 Å) [ZnTe₄ tetrahedron, angles 107 to 116°]. Te1 has 2 Zn at 2.75 Å (107° apart), 2 Dy at 3.09 Å and 2 Cs at 3.89 Å. Te2 has 1 Zn at 2.64 Å, 2 Dy at 3.09 Å and 3 Cs (2 at 3.90 and 1 at 4.20 Å). The shortest Dy–Zn distance is 3.72 Å.", "Formation energy: −1.320 eV per atom, from bcc Cs (space group Im-3m), hcp Dy (space group P6_3/mmc; taken without spin, though weak 5d moments would lower it by about 20 meV per atom), hcp Zn (space group P6_3/mmc) and trigonal Te (space group P3_121).", "Magnetism: no moments survive from a start with parallel spins. Dy's 4f moment is left out, since its 4f electrons are held in the core.", "Band gap (r²SCAN): 1.77 eV, direct, at Γ.", "Band gap in VASP's r²SCAN, with spin–orbit coupling: 1.53 eV, against 1.77 eV without it. The edges weren't searched for, so the gap with it may be narrower. The same change would take the gap in our DFT code's r²SCAN to 1.53 eV, and leave it direct, or nearly so.", "In VASP's r²SCAN the coupling raises the formation energy by 0.013 eV per atom, which would take the value in our DFT code's r²SCAN to −1.307."]}, "run_times": {"this_calculation": ["Our DFT code, r²SCAN single point (12 atoms, 24 k-points, spin-polarised): 15 s on 4 vCPUs (AMD EPYC).", "Our DFT code, r²SCAN relaxation (12 atoms, 24 k-points, 6 steps): 16 s on 4 vCPUs (AMD EPYC).", "Our DFT code, r²SCAN relaxation (12 atoms, 120 k-points, 3 steps): 11 s on 16 vCPUs (Intel Xeon).", "Our DFT code, r²SCAN single point with band energies (12 atoms, 24 k-points, bands at 48 k-points): 14 s on 16 vCPUs (AMD EPYC).", "Our DFT code, r²SCAN single point with band energies (12 atoms, 24 k-points, bands at 4 k-points): 8 s on 4 vCPUs (AMD EPYC)."]}}